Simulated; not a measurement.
{"formula": "TiCr2", "space_group": "P6_3/mmc", "property": "the elastic constants, and the bulk, shear and Young's moduli", "method": {"name": "small strains, starting from the crystal as relaxed in OFR2", "program": "VASP 6.6.1", "run_in": "OFR2", "as_run": ["VASP strained the relaxed crystal, in OFR2."], "in_general": "The cell is strained slightly along each independent direction, its atoms are relaxed, and the elastic constants are read from the stresses, in the ground state's own method and magnetic order. The moduli are Hill's means for a dense polycrystal at 0 K. They say how a perfect crystal gives at first, and nothing of when it yields or breaks. Our DFT code, VASP or ABINIT gives the forces and stresses, and our own scripts fit the constants to them. Outside our DFT code they also relax the atoms, and they correct VASP's stress for its cutoff."}, "notes": ["VASP strained the relaxed crystal, in OFR2."], "structure": {"cell": {"a": 4.832, "c": 7.772}, "sites": [["Ti", "4f", "1/3", "2/3", 0.0606], ["Cr", "2a", 0, 0, 0], ["Cr", "6h", 0.8302, 0.6604, 0.25]], "relaxed_in": "OFR2", "starting_structure": "a measured one from the Crystallography Open Database"}, "values": {"bulk_modulus_in_GPa": 216, "shear_modulus_in_GPa": 78, "Young's_modulus_in_GPa": 209}, "notes_on_the_results": {"notes": ["Elastic constants in GPa (atoms relaxed under strains of about 2%, x along a and y in the plane of a and b): C₁₁ = 342, C₁₂ = 152, C₁₃ = 159, C₃₃ = 317, C₄₄ = 62.5.", "A polycrystal, by Hill's mean: bulk modulus 216 GPa, shear modulus 78.1 GPa, Young's modulus 209 GPa, Poisson's ratio 0.34."]}, "run_times": {"this_calculation": ["The learned potential PET-OMat, finite-difference Hessian to precondition DFT's relaxation, 4 runs (12 atoms): 11 s each on 4 vCPUs (AMD EPYC), summing to 44 s.", "VASP, OFR2 relaxation in a fixed cell for the elastic constants, 2 runs (12 atoms, 1,152 k-points, 2 steps): 11 to 12 min each on 16 vCPUs (AMD EPYC).", "VASP, OFR2 relaxation in a fixed cell for the elastic constants, 2 runs (12 atoms, 1,152 k-points, 2 steps): 16 to 22 min each on 32 vCPUs.", "Together these used 27 vCPU-hours."]}}